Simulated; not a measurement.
{"formula": "Tl2Ba2CaCu2O8", "space_group": "I4/mmm", "property": "sound speeds, the Debye temperature, and rough estimates of the thermal conductivity", "method": {"name": "Christoffel's equation for sound, starting from the crystal as relaxed in MS2", "program": "VASP 6.6.1", "in_general": "The elastic constants, from strained cells in the ground state's own method, give the speeds and the Debye temperature. Cahill's model gives the conductivity of a glass, and Slack's formula a rough one for the crystal, with no scattering calculated and the anharmonicity guessed from Poisson's ratio. In our test on 51 measured crystals, with r²SCAN's elastic constants, Slack's was typically off by a factor of 2.6, either way. The ground state's own program gives the stresses. Our own scripts fit the elastic constants to them, and apply the published formulas.", "caveats": ["The ground state's runs didn't search the filling of the open d or f shell, so a state of lower energy, perhaps with a gap, may have been missed."]}, "structure": {"cell": {"a": 3.855, "c": 29.803}, "sites": [["Tl", "4e", 0, 0, 0.2878], ["Ba", "4e", 0, 0, 0.1165], ["Ca", "2a", 0, 0, 0], ["Cu", "4e", 0, 0, 0.4495], ["O", "4e", 0, 0, 0.2192], ["O", "4e", 0, 0, 0.3548], ["O", "8g", 0, 0.5, 0.0522]], "relaxed_in": "MS2", "starting_structure": "a calculated one from the Materials Project"}, "values": {"longitudinal_sound_speed_of_a_polycrystal_in_km/s": null, "shear_sound_speed_of_a_polycrystal_in_km/s": null, "Debye_mean_of_the_sound_speeds_in_km/s": null, "highest_sound_speed_in_any_direction_in_km/s": null, "lowest_sound_speed_in_any_direction_in_km/s": null, "acoustic_impedance_of_a_polycrystal_in_MRayl": null, "Debye_temperature_from_the_elastic_constants_in_K": null, "least_lattice_thermal_conductivity_at_300_K_by_Cahill's_model_in_W/(m_K)": null, "lattice_thermal_conductivity_at_300_K_by_Slack's_formula_in_W/(m_K)": null}, "notes_on_the_results": {"notes": ["Sound, from the elastic constants by VASP's MS2: not settled, since a strained cell's calculation failed."]}, "run_times": {"this_calculation": ["The learned potential PET-OMat, finite-difference Hessian to precondition DFT's relaxation, 2 runs (30 atoms): 16 s each on 4 vCPUs (AMD EPYC).", "VASP, MS2 relaxation in a fixed cell for the elastic constants (30 atoms, 9×9×9 k-mesh, spin-polarised, 3 steps): 5.9 h on 32 vCPUs (AMD EPYC).", "VASP, MS2 relaxation in a fixed cell for the elastic constants, unfinished (30 atoms, 9×9×9 k-mesh, spin-polarised): 10 h on 32 vCPUs (AMD EPYC).", "Together these used 509 vCPU-hours."]}}